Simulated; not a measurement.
{"formula": "NdPdZn", "space_group": "P-62m", "property": "plasma frequency and Fermi velocity", "method": {"name": "r²SCAN", "program": "Our DFT code and BoltzTraP2 26.3.1", "known_error": "In our tests on 28 metals, its plasma frequencies missed the measured ones by 13% in the median and were mostly too high, most of all in the magnets Fe and FeSn, at 1.7 and 2.6 times the measured."}, "notes": ["BoltzTraP2 interpolated the bands from 252 irreducible k-points. The sums over the Fermi surface are at 300 K, without spin–orbit coupling. The plasma frequency is Drude's, unscreened. All electrons are taken to have one mean free path λ, which isn't calculated. Correlations that make electrons heavier are left out.", "The remaining notes are on the crystal's structure and ground state.", "A real form can lie above another if it is made at high pressure or temperature. DFT can also misrank two forms, as r²SCAN puts rutile above anatase, and hcp Co above bcc.", "Nd is calculated as trivalent, with its 4f electrons held in the core, so their moment and levels are left out. Its PAW file is pslibrary's, regenerated with an added f projector that was set by agreement with VASP."], "caution": "The crystal's structure or ground state is in some doubt; see the notes after the results.", "values": {"plasma_frequency_eV": 3.61, "rms_fermi_velocity_1e5_m_per_s": 3.98, "resistivity_times_mean_free_path_1e-16_ohm_m2": 16.5, "lowest_plasma_frequency_eV": 3.06, "highest_plasma_frequency_eV": 4.51, "resistivity_times_mean_free_path_along_best_axis_1e-16_ohm_m2": 10.7, "resistivity_times_mean_free_path_along_worst_axis_1e-16_ohm_m2": 22.6}, "structure": {"cell": {"a": 7.394, "c": 3.961}, "sites": [["Nd", "3f", 0.4094, 0, 0], ["Pd", "1a", 0, 0, 0], ["Pd", "2d", "1/3", "2/3", 0.5], ["Zn", "3g", 0.76, 0, 0.5]], "relaxed_in": "r²SCAN", "starting_structure": "a calculated one from the Materials Project"}, "ground_state": {"method": "r²SCAN", "program": "our DFT code", "energy_above_hull_meV_per_atom": 12, "magnetic_order_without_4f_moments": "none"}, "notes_on_the_results": {"notes": ["The plasma frequency is 3.06 eV in the ab plane and 4.51 along c, with a root mean square of 3.61. On their own k-mesh, these sums have 0.66 states per eV and atom at the Fermi level.", "The resistivity times λ is 22.6 × 10⁻¹⁶ Ω m² in the ab plane and 10.7 along c, with a harmonic mean of 16.5.", "The remaining notes are on the crystal's structure and ground state.", "The crystal lies 12 meV per atom above another structure of this formula, one built by analogy with a form of CePdZn, in space group Pnma."]}, "run_times": {"this_property": ["Our DFT code, r²SCAN single point with band energies, 2 runs (9 atoms, 270 k-points): 29 s (bands at 56 k-points) and 34 s (bands at 108 k-points) on 4 vCPUs (AMD EPYC).", "Our DFT code, r²SCAN single point with band energies, 3 runs (9 atoms, 270 k-points): from 19 s (bands at 252 k-points) to 23 s (bands at 320 k-points) on 16 vCPUs (AMD EPYC), summing to 64 s.", "BoltzTraP2, band interpolation and Boltzmann transport, 3 runs (9 atoms, 6 bands): from 5 s (56 irreducible k-points) to 7 s (252 irreducible k-points) on 4 vCPUs, summing to 17 s.", "Together these used 22 vCPU-minutes."]}}